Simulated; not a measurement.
{"guest": "Cl", "face": "IrSi(011)", "about": "Cl on the face and between the atoms under it. That bears on whether it gathers at the face of a growing film of IrSi, or is buried in it. The face was cut from the crystal with a = 5.56, b = 3.29, c = 6.27 Å, with Si outermost.", "coverage": "1 Cl atom in the cell, or 1.3 on each nm²", "method": "Plane-wave PAW DFT in VASP 6.6.1, with its usual datasets at 450 eV. rev-vdW-DF2 made the structures, from the proposals of the learned potential PET-MAD. RPBE, BEEF-vdW and r²SCAN+rVV10 are single points on those, with all lengths scaled to each one's own lattice. The face is an ideal one, in a small cell with no other defect, and energies are electronic unless they say otherwise. The slab is Ir32Si32, 10.3 Å thick with its lowest 20 atoms held, in a cell of 0.79 nm² by 24.1 Å. Its k-mesh is 3×3 for structures and 4×4 shifted for energies, which are extrapolated from a Gaussian smearing of 0.2 eV, and have a dipole correction. The slab's runs have no spin, and each state was tested for a magnet from one start in rev-vdW-DF2. Against rev-vdW-DF2's, lengths are +0.6% in RPBE, +0.3% in BEEF-vdW, -0.5% in r²SCAN+rVV10. A depth is measured from the surface that a ball of radius 4 Å traces as it rolls over the film's nuclei. An atom is on the face where that is negative, shallow down to 2.15 Å, and deep from there to 4.3 Å.", "search": "PET-MAD relaxed 224 starts of the atom, on the face and under it, and found 9 minima that leave the other atoms on their sites. DFT relaxed the lowest few of each zone. A zone's state is the lowest that ended there. Any structure in which whole planes of the film had slid was set aside, even if lower, since these values are for the unfaulted film. PET-MAD then tried 96 bands between near minima, and 48 pushes of the atom. A top is the highest saddle that DFT converged on the lowest route that was found between two states, and was followed down on both sides. A route may begin at any site on the face whose depth is less than −0.8 Å, since moves along the face are taken to be easier. A lower state or route may exist, and a hop this near the face needn't have the bulk's barrier. Last, as a test, each buried state with a film atom over 0.6 Å off its clean site was shaken at random, by about 0.08 Å an atom, and relaxed again. One such shake can miss an unstable state.", "known_errors": ["Our check against measurements, mostly quoted ones, had only lone atoms in pure metals, with no halogen and only two on a lattice site. It added the interstitials' zero-point energies. For the deepest H's energy against the enthalpy of solution in the bulk, in 14 cases (H), rev-vdW-DF2 was off by a mean 0.11 eV (24% of their mean size), and by 21% in the changes between them, which met our mark. The first figure is 42% in RPBE, 52% in BEEF-vdW and 23% in r²SCAN+rVV10. For the face's state against the deepest, beside the enthalpy of segregation, in 15 cases (C, S, Si and H), rev-vdW-DF2 was off by a mean 0.29 eV (23% of their mean size), and by 56% in the changes between them, which missed our mark. The first figure is 25% in RPBE, 25% in BEEF-vdW and 30% in r²SCAN+rVV10. Those on a lattice site were off by 0.70 eV (50%) and 0.75 eV (79%), against measurements that we had marked beforehand as weak.", "For the barriers against measured ones, most of which are of diffusion in the bulk and were set beside the inner hop's, in 15 cases (C, H, N and O), rev-vdW-DF2 was off by a mean 0.24 eV (18% of their mean size), and by 34% in the changes between them, which missed our mark. The first figure is 17% in RPBE, 19% in BEEF-vdW and 19% in r²SCAN+rVV10.", "In random samples, the differences between a case's states and tops moved by a mean 0.01 eV (1% of their mean size) and at most 0.10 eV, in 174 cases, with two more k-points each way in rev-vdW-DF2. Lone atoms' formation energies then moved by a mean 0.01 eV (1% of their mean size) and at most 0.14 eV, in 171 cases. The Bader charges' grid wasn't tested.", "Our DFT code, a second code with its own datasets, differed on the energies between states and tops by a mean 0.02 eV (1% of their mean size) and at most 0.14 eV, in 122 cases, and in r²SCAN+rVV10 by a mean 0.02 eV (1% of their mean size) and at most 0.15 eV, in 122 cases. It didn't repeat the formation energies.", "On lattice sites, a larger slab moved those differences in rev-vdW-DF2 by a mean 0.11 eV (13% of their mean size) and at most 0.53 eV, in 18 cases, and the formation energies by a mean 0.09 eV (5% of their mean size) and at most 0.59 eV, in 20 cases.", "Between the atoms, a larger slab moved those differences in rev-vdW-DF2 by a mean 0.08 eV (4% of their mean size) and at most 0.37 eV, in 9 cases, and the formation energies by a mean 0.05 eV (4% of their mean size) and at most 0.20 eV, in 9 cases.", "With three times the starts, on the same potential, 1 of 119 states and 1 of 15 tops were new or over 0.05 eV lower."], "states": {"on the face": {"formation_energy_eV": {"from": "HCl less ½ H2, in the gas", "rev-vdW-DF2": -1.36, "RPBE": -1.07, "BEEF-vdW": -1.35, "r²SCAN+rVV10": -1.48, "range": "0.41 eV, 31% of their mean size", "signs": "agree"}, "in_rev-vdW-DF2": {"depth_Å": -2.08, "height_over_the_clean_face's_outermost_atoms_Å": 2.24, "nearest_neighbours_Å": {"Si": [2.08]}, "bader_charge_e": -0.71, "largest_move_of_a_film_atom_Å": 0.19, "strain_energy_of_the_film_without_its_guests_on_the_structures_mesh_eV": 0.14, "wavenumbers_cm-1": "72 86 328", "it_and_its_neighbours_Å": "Cl 0.00 0.00 2.24; Si 0.08 0.22 0.17"}}, "shallow": {"formation_energy_eV": {"from": "HCl less ½ H2, in the gas", "rev-vdW-DF2": 4.98, "RPBE": 5.66, "BEEF-vdW": 5.41, "r²SCAN+rVV10": 5.5, "range": "0.68 eV, 13% of their mean size", "signs": "agree"}, "energy_over_that_on_the_face_eV": {"rev-vdW-DF2": 6.35, "RPBE": 6.73, "BEEF-vdW": 6.76, "r²SCAN+rVV10": 6.98, "range": "0.63 eV, 9% of their mean size", "signs": "agree"}, "in_rev-vdW-DF2": {"depth_Å": 1.23, "height_over_the_clean_face's_outermost_atoms_Å": -1.68, "nearest_neighbours_Å": {"Si": [2.21], "Ir": [2.32, 2.33, 2.58]}, "bader_charge_e": -0.56, "largest_move_of_a_film_atom_Å": 1.45, "strain_energy_of_the_film_without_its_guests_on_the_structures_mesh_eV": 4.36, "wavenumbers_cm-1": "241 304 327", "it_and_its_neighbours_Å": "Cl 0.00 0.00 -1.68; Si 0.92 1.99 -1.41; Ir -0.15 -0.38 -3.96; Ir 1.30 -1.58 -0.57; Ir -1.97 0.99 -0.33"}}, "deep": {"formation_energy_eV": {"from": "HCl less ½ H2, in the gas", "rev-vdW-DF2": 4.56, "RPBE": 5.13, "BEEF-vdW": 4.98, "r²SCAN+rVV10": 4.91, "range": "0.57 eV, 12% of their mean size", "signs": "agree"}, "energy_over_that_on_the_face_eV": {"rev-vdW-DF2": 5.93, "RPBE": 6.21, "BEEF-vdW": 6.33, "r²SCAN+rVV10": 6.39, "range": "0.46 eV, 7% of their mean size", "signs": "agree"}, "in_rev-vdW-DF2": {"depth_Å": 3.4, "height_over_the_clean_face's_outermost_atoms_Å": -4.07, "nearest_neighbours_Å": {"Si": [2.18], "Ir": [2.26, 2.41, 2.42]}, "bader_charge_e": -0.59, "largest_move_of_a_film_atom_Å": 0.76, "strain_energy_of_the_film_without_its_guests_on_the_structures_mesh_eV": 3.6, "wavenumbers_cm-1": "257 278 375"}}}, "barriers": {"rates": "By transition-state theory for one atom, at kT/h over the highest in free energy of the top and the two states, with no tunnelling or count of equivalent paths. Only that atom vibrates, harmonically and as in rev-vdW-DF2, with modes under 50 cm⁻¹ raised to that. At a top it has the two modes across its own motion.", "°C": [200, 300, 400], "from the face to the shallow state": {"route": "PET-MAD's route has 3 saddles, of which DFT tried the highest 1. DFT tried the tops of 2 routes.", "inward": {"barrier_eV": {"rev-vdW-DF2": 6.76, "RPBE": 7.11, "BEEF-vdW": 7.16, "r²SCAN+rVV10": 7.45, "range": "0.69 eV, 10% of their mean size"}, "rev-vdW-DF2_zero_point_change_to_the_top_eV": 0.0, "rev-vdW-DF2_prefactor_at_300_°C_per_s": "1.1e+12", "log10_rate_constant_per_s": {"rev-vdW-DF2": [-60.0, -47.4, -38.6], "RPBE": [-63.7, -50.5, -41.2], "BEEF-vdW": [-64.2, -50.9, -41.6], "r²SCAN+rVV10": [-67.3, -53.5, -43.8], "range": [7.3, 6.1, 5.2]}}, "outward": {"no_single_barrier_or_rate": "In rev-vdW-DF2 on the structures' mesh, the route passes a minimum 1.79 eV under this state, at a depth of 2.1 Å, from which it has to climb 2.08 eV. That minimum would hold the atom, and the top's height wouldn't give the time that this way takes.", "top_over_this_state_eV": {"rev-vdW-DF2": 0.41, "RPBE": 0.38, "BEEF-vdW": 0.4, "r²SCAN+rVV10": 0.47, "range": "0.09 eV, 22% of their mean size"}}, "top_in_rev-vdW-DF2": {"depth_Å": 1.51, "height_over_the_clean_face's_outermost_atoms_Å": -1.91, "nearest_neighbours_Å": {"Si": [2.24, 2.68, 2.72], "Ir": [2.33, 2.35]}, "bader_charge_e": -0.61, "largest_move_of_a_film_atom_Å": 1.35, "strain_energy_of_the_film_without_its_guests_on_the_structures_mesh_eV": 3.88, "wavenumbers_cm-1": "167 336"}, "minima_on_its_two_sides_in_rev-vdW-DF2": {"outer": {"is": "shallow", "depth_Å": 1.96, "eV_against_the_top_on_the_structures_mesh": -0.19}, "inner": {"is": "with one of the film's atoms moved by over 1.5 Å", "depth_Å": 0.96, "eV_against_the_top_on_the_structures_mesh": -0.48}}}, "from the shallow state to the deep state": {"route": "PET-MAD's route has 6 saddles, of which DFT tried the highest 4. DFT tried the tops of 2 routes.", "inward": {"no_single_barrier_or_rate": "In rev-vdW-DF2 on the structures' mesh, the route passes a minimum 6.42 eV under this state, at a depth of -2.1 Å, from which it has to climb 7.10 eV. That minimum would hold the atom, and the top's height wouldn't give the time that this way takes."}}}, "doubts": ["Some of these results are doubtful; see the notes after them."], "notes_on_the_results": {"doubts": ["The shallow state has one of the film's atoms 1.4 Å off its site, so its energy includes that rearrangement.", "The shallow state isn't the lowest that was found. A structure with one of the film's atoms moved by over 1.5 Å lies 1.79 eV lower, in rev-vdW-DF2 on the structures' mesh, and such structures weren't sought for themselves.", "The deep state has a whole plane of the film shifted sideways by 0.4 Å, so its energy may depend on the slab's size.", "The deep state isn't the lowest that was found. A structure with one of the film's atoms moved by over 1.5 Å lies 0.84 eV lower, in rev-vdW-DF2 on the structures' mesh, and such structures weren't sought for themselves.", "The top before the shallow state has a whole plane of the film shifted sideways by 0.3 Å, so its energy may depend on the slab's size.", "The top before the shallow state has a minimum on its inner side that lies 0.09 eV under that side's state, so the barrier from there is that much higher.", "The top before the deep state has a whole plane of the film shifted sideways by 0.4 Å, so its energy may depend on the slab's size.", "The top before the deep state has a minimum on its outer side that lies 0.09 eV under that side's state, so the barrier from there is that much higher."]}, "run_times": ["rev-vdW-DF2 single points on a crystal at several volumes in VASP (8 atoms): 931 s on 16 vCPUs (AMD EPYC).", "RPBE single points on a crystal at several volumes in VASP (8 atoms): 225 s on 16 vCPUs (AMD EPYC).", "BEEF-vdW single points on a crystal at several volumes in VASP (8 atoms): 875 s on 16 vCPUs (AMD EPYC).", "r²SCAN+rVV10 single points on a crystal at several volumes in VASP (8 atoms): 589 s on 16 vCPUs (AMD EPYC).", "a search with the learned potential PET-MAD, 9 runs (64 to 65 atoms): 16 to 6,056 s each on 16 vCPUs (AMD EPYC, Intel Xeon).", "rev-vdW-DF2 relaxation of a slab in VASP, with the learned potential PET-MAD choosing the steps, 17 runs (64 to 65 atoms): 367 to 4,584 s each on 16 vCPUs (AMD EPYC, Intel Xeon).", "rev-vdW-DF2 single point on a slab in VASP, with Bader's charges by critic2, 9 runs (64 to 65 atoms): 323 to 983 s each on 16 vCPUs (AMD EPYC, Intel Xeon).", "RPBE, BEEF-vdW and r²SCAN+rVV10 single points on a slab in VASP, 9 runs (64 to 65 atoms): 1,729 to 3,054 s each on 16 vCPUs (AMD EPYC, Intel Xeon).", "rev-vdW-DF2 test for spin in VASP (64 atoms): 1,241 s on 16 vCPUs (AMD EPYC).", "rev-vdW-DF2 test for spin, force constants of a guest, and single point without it in VASP, 8 runs (65 atoms): 1,623 to 2,822 s each on 16 vCPUs (AMD EPYC, Intel Xeon).", "rev-vdW-DF2 search for a saddle in VASP, with the learned potential PET-MAD choosing the steps, 13 runs (65 atoms): 913 to 2,871 s each on 16 vCPUs (AMD EPYC, Intel Xeon).", "rev-vdW-DF2 relaxations from a saddle's two sides in VASP, with the learned potential PET-MAD choosing the steps, 5 runs (65 atoms): 1,233 to 2,985 s each on 16 vCPUs (AMD EPYC, Intel Xeon).", "rev-vdW-DF2 band between two minima in VASP, with the learned potential PET-MAD choosing the steps, 4 runs (65 atoms): 5,204 to 11,712 s each on 32 vCPUs (AMD EPYC).", "rev-vdW-DF2 relaxation of a molecule, and its single points in four functionals, in VASP, 2 runs (2 atoms): 132 to 182 s each on 16 vCPUs (AMD EPYC)."]}